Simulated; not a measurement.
{"formula": "K2CaRhO4", "space_group": "P2/m", "property": "orbital make-up of the electronic states", "method": {"name": "r²SCAN, with Löwdin's projections of the states", "program": "our DFT code", "known_error": "In our tests on 61 crystals, our DFT code and VASP agreed within 0.05 eV on a centre and 1 point on a share nine times in ten, but another choice of orbitals often changes a share by 10 to 60% of itself, and typically moves a centre by 0.1 eV, or by 0.3 for an early metal's d and 0.7 for a metal's p."}, "notes": ["Our DFT code projects the states on free atoms' orbitals, made orthogonal by Löwdin's method, and our own script averages over energy, so counts and shares are approximate.", "A shell's centre is the mean energy of the middle 80% of its filled states, over all its element's atoms, and its marks are the means around their 10% and 90% points. Its count includes its share of the bonds, so a formally empty shell has one too.", "What a shell has below the lowest energy that is counted, as in the 2s bands of N, O and F, is left out, so its count can be short.", "Energies are from the Fermi level, and states are counted down to −12 eV, or −17 for K 3p. A shell may have gaps between its marks, so its centre is a mean and needn't be a level. Weight in a distant band can pull a mark far out, and the centre too.", "Densities of states are of both spins, and are converged to about 5%, except beside narrow peaks and in dips. Those at the Fermi level are averaged over about 0.1 eV, so beside a steep edge they take in its tail.", "The empty d shell of K isn't projected on, though those of Ca, Sr and Ba are. So the other atoms' figures take in part of that weight, and can read up to about a fifth higher than they would beside one of those three.", "The rest of the states lies in shells that aren't named, such as most elements' outer s, or in no orbital, as between the atoms. Most metals' empty p shells aren't projected on, so their neighbours' counts and shares take in part of that weight.", "The empty d shell of Ca is projected on for the shares, and not for the counts.", "The d shell of Ca is wide enough to take in part of the neighbours' states, so its weight at the Fermi level can be too high.", "The remaining notes are on the crystal's structure and ground state.", "Without a U, r²SCAN can turn an insulating oxide or halide with moments into a metal.", "r²SCAN can give a metal moments that are too large, or that the real one lacks, and can choose the wrong order."], "caution": "The crystal's structure or ground state is in some doubt; see the notes after the results.", "values": {"filled_shells": {"K 3p": {"electrons_per_atom": 5.9, "centre_eV": -13.84, "lower_mark_eV": -14.9, "upper_mark_eV": -12.8}, "Rh 4d": {"electrons_per_atom": 7.1, "centre_eV": -3.25, "lower_mark_eV": -5.6, "upper_mark_eV": -0.5}, "O 2p": {"electrons_per_atom": 5.1, "centre_eV": -3.0, "lower_mark_eV": -5.2, "upper_mark_eV": -1.2}}, "states_at_the_fermi_level_per_eV_per_atom": 0.34, "mean_states_per_eV_per_atom_in_ranges_from_the_fermi_level": {"−1.5 to 0 eV": 0.41, "−0.3 to 0 eV": 0.39, "0 to 0.3 eV": 0.35, "0 to 1.5 eV": 0.12}, "shares_at_the_fermi_level_percent": {"Rh 4d": 51, "O 2p": 44, "Ca 3d": 2, "the rest": 4}, "states_at_the_fermi_level_per_eV_per_atom_of_its_element": {"Ca 3d": 0.041, "Rh 4d": 1.38, "O 2p": 0.3}}, "structure": {"cell": {"a": 5.661, "b": 3.277, "c": 6.299, "beta": 107.69}, "sites": [["K", "1a", 0, 0, 0], ["K", "1e", 0.5, 0.5, 0], ["Ca", "1f", 0, 0.5, 0.5], ["Rh", "1g", 0.5, 0, 0.5], ["O", "2m", 0.2643, 0, 0.6873], ["O", "2n", 0.3069, 0.5, 0.3246]], "relaxed_in": "r²SCAN", "starting_structure": "a calculated one from the Alexandria database"}, "ground_state": {"method": "r²SCAN", "program": "our DFT code", "energy_above_hull_meV_per_atom": 31, "magnetic_order": "ferromagnetic", "kind_of_order_is_decided_in_this_method": false}, "notes_on_the_results": {"notes": ["Within 1.5 eV of the Fermi level the density of states, per eV and atom and averaged over about 0.1 eV, is highest (0.72) at −0.85 eV. It stays above half of that from −1.18 to −0.53 eV. Unaveraged, it is under 0.002, as in a gap or a very light band, from about +0.52 to +1.27 eV.", "The remaining notes are on the crystal's structure and ground state.", "The magnetic order is undecided, since the lowest states are too close to rank with confidence.", "The ground state leaves out spin–orbit coupling, which is strong on Rh, and can change or remove the moments, and with them the order and any gap."]}, "run_times": {"this_property": ["Our DFT code, r²SCAN single point with density of states, 2 runs (8 atoms, 462 k-points, 2,640-point k-mesh for the density of states, spin-polarised): 65 s to 1.8 min each on 16 vCPUs (Intel Xeon).", "Of these, the runs added for the analysis of the shells (methods run: r²SCAN) used 17 vCPU-minutes.", "Of these, the runs added for the analysis of the Fermi level (methods run: r²SCAN) used 29 vCPU-minutes.", "A calculation may also rest on runs that weren't added for it."]}}